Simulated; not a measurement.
{"formula": "C12H10CuN2O8", "space_group": "P-1", "property": "refractive index and optical absorption", "method": {"name": "r²SCAN+rVV10 by independent particles, moved to HSE06's gap, without excitons, local fields, phonons or spin–orbit coupling", "program": "dft", "known_error": "We have no test on magnets, and in our tests on 54 other crystals with direct gaps over 1.2 eV, it missed the refractive index measured below the gap by 3% on average."}, "notes": ["In a magnet one shift for all transitions is crude, and those within an ion's own shell, which colour many such crystals, are missing. Local fields, which are strong in a molecule or a molecular ion, would lower the index most along its bonds, and can halve the birefringence, though they hardly changed a carbonate's.", "The onsets share the error of HSE06's gap. In our tests on nine magnetic oxides of copper, HSE06's gap was always wider than the measured one, by 1.4 eV on average.", "Coordinates of k are in the reciprocal axes of the conventional cell.", "The remaining notes are on the crystal's structure and ground state.", "r²SCAN binds monovalent Cu in oxides too weakly against divalent Cu and the metal, by about 0.1 eV for each Cu atom in our test against measurement. So it makes Cu₂O unstable against CuO and Cu, though the real one is stable.", "Without a U, the gap in r²SCAN+rVV10 of a compound with moments on an open d shell can be several times too narrow.", "r²SCAN+rVV10 can choose the wrong magnetic order, or give one to a crystal that really has none."], "caution": "Some of these results are doubtful; see the notes after them.", "values": {"refractive_index_at_long_wavelengths": 1.91, "electronic_permittivity": 3.64, "refractive_index_at_589_nm": 2.0, "refractive_index_at_589_nm_by_polarisation": {"at 48° from a": 1.52, "at 44° from c": 2.06, "at 42° from b": 2.34}, "birefringence_at_long_wavelengths": 0.682, "birefringence_at_589_nm": 0.823, "abbe_number": 11, "onset_of_direct_absorption_at_1_per_μm_eV": 3.17, "onset_above_band_gap_eV": 0.21, "onset_of_direct_absorption_at_10_per_μm_eV": 3.57, "direct_absorption_at_589_nm_per_μm": 0, "efficiency_of_an_ideal_solar_cell_0.5_μm_thick_by_direct_absorption_percent": 2.2}, "structure": {"cell": {"a": 4.683, "b": 9.13, "c": 14.312, "alpha": 88.68, "beta": 82.49, "gamma": 75.4}, "sites": [["N", "2i", 0.1678, 0.1387, 0.3358], ["N", "2i", 0.3335, 0.6521, 0.779], ["H", "2i", 0.1009, 0.2678, 0.4084], ["H", "2i", 0.1148, 0.7981, 0.2688], ["H", "2i", 0.1972, 0.0581, 0.9617], ["H", "2i", 0.2761, 0.3324, 0.6809], ["H", "2i", 0.2972, 0.6593, 0.067], ["H", "2i", 0.3716, 0.1665, -0.0002], ["H", "2i", 0.3393, 0.5994, 0.4408], ["H", "2i", 0.4383, 0.1139, 0.5393], ["H", "2i", 0.4101, 0.3802, 0.011], ["H", "2i", 0.4704, 0.1705, 0.8486], ["Cu", "2i", 0.1205, 0.7613, 0.893], ["C", "2i", 0.0211, 0.4936, 0.8428], ["C", "2i", 0.071, 0.014, 0.3359], ["C", "2i", 0.1738, 0.9932, 0.5897], ["C", "2i", 0.1956, 0.8991, 0.2692], ["C", "2i", 0.2462, 0.525, 0.7671], ["C", "2i", 0.3415, 0.3988, 0.3667], ["C", "2i", 0.3565, 0.4321, 0.6885], ["C", "2i", 0.3848, 0.1632, 0.2714], ["C", "2i", 0.423, 0.9178, 0.2029], ["C", "2i", 0.435, 0.5303, 0.3784], ["C", "2i", 0.4669, 0.3052, 0.2846], ["C", "2i", 0.4755, 0.9489, 0.8005], ["O", "2i", 0.0743, 0.6209, 0.1606], ["O", "2i", 0.064, 0.407, 0.0902], ["O", "2i", 0.1435, 0.3648, 0.432], ["O", "2i", 0.2099, 0.1168, 0.0174], ["O", "2i", 0.2629, 0.1181, 0.5902], ["O", "2i", 0.2648, 0.9362, 0.8663], ["O", "2i", 0.2838, 0.8878, 0.5328], ["O", "2i", 0.4084, 0.6965, 0.0114]], "relaxed_in": "r²SCAN+rVV10", "starting_structure": "a measured one from the Crystallography Open Database"}, "ground_state": {"method": "r²SCAN+rVV10", "program": "dft", "energy_above_hull_meV_per_atom": 168, "magnetic_order": "antiferromagnetic"}, "notes_on_the_results": {"notes": ["Every transition is moved up by 1.25 eV, which makes the least direct gap 2.97 eV, as in HSE06. That is also its band gap, to within 0.02 eV.", "The transition across r²SCAN+rVV10's least direct gap, at the zone-boundary point k = (0.5, 0, 0.5), is forbidden or nearly so: its Kane energy 2|p|²/m is under 0.01 eV. The first transition at that point whose mean Kane energy is 1 eV or more lies 0.59 eV higher.", "Some polarisation reaches 1 per μm at 3.14 eV, but from 3.30 to 3.52 eV none does, and only at 3.91 eV do they all. The first polarisation lies at 46° from c and the last at 46° from c, 90° apart. In between, the strongest absorption falls back to 0.00 per μm, at 3.47 eV.", "Up to 10 eV, the mean ε₂, smoothed by 0.1 eV, has 5 peaks, of which the lowest in energy and the most prominent are 4.3 at 4.1 eV, 4.4 at 4.8 eV, 2.6 at 5.8 eV and 2.4 at 6.5 eV.", "Sunlight (AM1.5G) offers 2.1 mA/cm² above the band gap of 2.96 eV, of which a film 500 nm thick on a mirror, with no reflection at its front, absorbs 0.9. With only the radiative loss of a perfect absorber with that gap, a film's efficiency would be 2.2%.", "A weaker band lies below the main absorption, and the onset at 1 per μm may be either's.", "The remaining notes are on the crystal's structure and ground state.", "Its volume ends 6% smaller than in the measured structure from which it began. The calculation leaves out thermal and zero-point expansion."]}, "run_times": {"this_property": ["HSE06 single point with band energies (66 atoms, 18 k-points, bands at 6 k-points, spin-polarised): 5.9 min on 32 vCPUs (Intel Xeon).", "r²SCAN+rVV10 single point with independent-particle optics (66 atoms, 80 k-points, 284 bands, k·p interpolation between the k-points, spin-polarised): 6.8 min on 16 vCPUs (Intel Xeon).", "r²SCAN+rVV10 single point with independent-particle optics (66 atoms, 80 k-points, 1 k-point for the optics, 84 empty bands, spin-polarised): 5.4 min on 16 vCPUs (Intel Xeon).", "Together these used 6.4 vCPU-hours."]}}